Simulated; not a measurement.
{"what": "Modifying a surface, as before an etch: added Br, on bare Cu(111)", "coverage": "6 Br atoms in the cell, which is 9.1 per nm², or 1/2 for each (1×1) cell of the unreconstructed face", "series": "The coverage changes, through 1, 3, 4, 6, 9 and 12 in the cell.", "method": "Plane-wave PAW DFT in our DFT code, with a smooth cutoff centred on 570 eV, a shifted 4×4 mesh, a dipole correction, and Gaussian smearing of 0.2 eV, extrapolated to zero. Slabs and gases were relaxed in r²SCAN+rVV10. RPBE and rev-vdW-DF2 are single points on the r²SCAN+rVV10 structures and lattice, and of those only rev-vdW-DF2 has dispersion. The cell keeps the untreated lattice, so a modified layer can be strained. Energies have no zero-point, thermal or spin–orbit terms, and none is a barrier. Each slab's energy had a search for lower electronic states, spin-polarised ones included. Each gas is the lowest of a few shapes, in each functional's own lowest spin, which needn't be the measured ground state.", "starting_surface": "Cu₆₀, over 65.9 Å². The slab was cut from the bulk crystal, with 5 atomic layers. The lowest 2 are held at the bulk's places.", "search": "Basin hopping with short anneals, on the learned potentials PET-MAD-XS and PET-MAD-S (1.6), which have no spin, tried 10,321 structures, with the added atoms on the surface, in its bonds and beneath it. From the lowest, 200 more were tried on another learned potential. The lowest structures on like materials and with other added elements were also tried here, first on a learned potential. The surface's own atoms could move, but none was added or lost. A structure didn't count if a molecule had come off, if two like added atoms had bonded, if one lay among the held atoms, or if it stood over 6 Å above the starting top. DFT calculated 20 of them and relaxed 11, with PET-MAD-S choosing the optimiser's steps. DFT ranked them without spin, apart from the few that had a search for lower states, and then tried 16 of the others again with spin. The lowest in this cell needn't be the real surface's form, nor one that it can reach.", "known_errors": "This kind's check against measurements passed for structures, and missed for energies and levels. In r²SCAN+rVV10, 25 bond lengths of adatoms on metals, Si and Ge were off by a mean 1.3% (0.03 Å), and the commonest site was right in all 30 layers, though for I on Ni(100) the lowest structure was a rebuilt one, and not the measured overlayer. It overbound H, O, Cl and I on metals by a mean 12% of the bond to the free atom (0.41 eV in 14 cases, against a mark of 8%), and by 28% in the four with a halogen. On those 14, rev-vdW-DF2 erred by 12% and RPBE by 5%. They take the lowest calculated coverage, which can be below the measured one. In r²SCAN+rVV10, eight changes of a work function, ionisation energy or electron affinity were off by a mean 38% (0.51 eV, against a mark of 25%), and 11 of 12 measured signs were right. The largest error was 87% (2.6 eV), for O on diamond, where the search found a rebuilt layer that the real surface needn't have. Against nine measured enthalpies of reactions among main-group gases, the bare electronic energies were off by a mean 2% (0.16 eV) in r²SCAN+rVV10, 8% in RPBE, 5% in rev-vdW-DF2 and 2% in HSE06. Against four of tungsten's fluorides, which also lack spin–orbit coupling, r²SCAN+rVV10 overbound by a mean 7% (0.9 eV). Removal energies haven't been checked against measurements, and aren't etch rates. They can jump by several eV between coverages, with how well the hole heals. Of about 1,600 whose remaining atoms another calculation also reached, a fifth were over 10% lower with the rest in its lowest known form. RPBE's removal energies can be far below the others'. In one test each on Si, TiN and HfO₂, relaxing the slabs in RPBE at its own volume raised them by 1, 5 and 19% (up to 0.65 eV), which closed under a fifth of that difference. A second search, twice as hard and from another seed, ended over 0.05 eV a cell above or below the first in 3 of 78 plain overlayers, and in 33 of 76 rebuilt layers. Those 33 differed by a median 3% of the mean reaction energy (0.04 eV), and four by over 10%. On the same structures and one k-point, VASP differed from our DFT code by a mean 0.7% in both 173 reaction energies (0.01 eV) and 100 removal energies (0.03 eV). Lower structures can still have been missed. A rebuilt layer's shift of levels depends on the structure that its search ended in, which all the methods share. In 76 such layers a second search moved it by a mean 22% (0.24 eV) in r²SCAN+rVV10, and by up to 2 eV, with a change of sign. It moved 78 plain overlayers' shifts by a mean 4%, and seven of those by 0.05 to 0.5 eV.", "lowest_structure_in_r²SCAN+rVV10": "Back bonds broken in the cell: 8. Added atoms that lie beneath a neighbour: 0. Atoms other than H, N, O, S and halogens that lie over 1.2 Å from the starting places that they best match: 1 Cu (up to 4.3 Å; 1 lifted by over 1.5 Å, and at most 2.2). New bonds among the surface's own atoms: 2 Cu–Cu.", "reaction_energies_eV (negative is downhill)": [{"reaction": "1/2 Br₂(g) → Br(surface)", "mean_from_the_starting_surface": {"r²SCAN+rVV10": -1.59, "RPBE": -0.8, "rev-vdW-DF2": -1.31}, "methods_on_its_sign": "they agree", "mean_from_4_to_6_in_the_cell": {"r²SCAN+rVV10": -0.33, "RPBE": 0.3, "rev-vdW-DF2": -0.21}}, {"reaction": "Br(g) → Br(surface)", "mean_from_the_starting_surface": {"r²SCAN+rVV10": -2.76, "RPBE": -1.91, "rev-vdW-DF2": -2.55}, "methods_on_its_sign": "they agree"}, {"reaction": "HBr(g) → Br(surface) + 1/2 H₂(g)", "mean_from_the_starting_surface": {"r²SCAN+rVV10": -1.07, "RPBE": -0.32, "rev-vdW-DF2": -0.87}, "methods_on_its_sign": "they agree"}], "taking_off_an_atom": {"about": "The energy to take one atom of the surface into the gas, alone or with ligands from within 5 Å. PET-MAD-S ranked up to 12 unlike atoms that have enough within that reach, mostly with only their own and the nearest others, and DFT relaxed what the easiest of those left behind. That had no further search, so each value is an upper bound on its reaction's energy in this cell. A lone atom was taken from a modified site. Bonds and moves are net changes, since a like atom can drop into the hole. Only these products were tried.", "from_this_surface": [{"leaves_as": "CuBr(g)", "its_unpaired_electrons_in_r²SCAN+rVV10": 0, "energy_eV": {"r²SCAN+rVV10": 2.01, "RPBE": 0.77, "rev-vdW-DF2": 1.62}, "methods_on_the_sign": "they agree", "bonds_cut": {"Cu–Cu": 3, "Cu–Br": 3}, "its_ligands": "It had 1 of its 1 ligand already.", "atoms_tried": 12, "largest_move_of_the_rest_Å": 0.19}, {"leaves_as": "CuBr₂(g)", "its_unpaired_electrons_in_r²SCAN+rVV10": 1, "energy_eV": {"r²SCAN+rVV10": 1.23, "RPBE": -0.7, "rev-vdW-DF2": 0.88}, "methods_on_the_sign": "they disagree, though the two with dispersion agree", "bonds_cut": {"Cu–Cu": 3, "Cu–Br": 5}, "net_bonds_gained_by_the_rest": {"Cu–Br": 1}, "its_ligands": "It had 2 of its 2 ligands already.", "atoms_tried": 12, "largest_move_of_the_rest_Å": 1.58}], "from_the_starting_surface": [{"leaves_as": "Cu(g)", "its_unpaired_electrons_in_r²SCAN+rVV10": 1, "energy_eV": {"r²SCAN+rVV10": 5.08, "RPBE": 3.77, "rev-vdW-DF2": 4.41}, "methods_on_the_sign": "they agree", "bonds_cut": {"Cu–Cu": 9}, "atoms_tried": 1, "largest_move_of_the_rest_Å": 0.04}]}, "the_modified_layer": {"about": "All in r²SCAN+rVV10, as means over each group. For the surface's own atoms, two numbers are the values before and after the modification. Bonds are judged by distance. A back bond joins two of the starting surface's atoms, other than H and terminal groups, and counts as broken once it's 25% longer or another atom has gone into it. ICOHP (more negative for a stronger covalent bond, and not a bond energy) and the bond order ICOBI come from our DFT code's own, still provisional projection, and compare only between bonds of the same elements. Bader's charges are left out where their basins are in doubt. Löwdin's depend on the projection, and show only trends.", "added_atoms": [{"atoms": "2 Br, bonded to 4 Cu", "height_over_those_Å": 1.46, "Bader_charge_e": -0.38, "Löwdin_charge_e": -0.33, "Br–Cu": {"length_Å": 2.528, "range_Å": [2.41, 2.66], "ICOHP_eV": -1.07, "ICOBI": 0.16}}, {"atoms": "2 Br, bonded to 3 Cu", "height_over_those_Å": 1.71, "Bader_charge_e": -0.4, "Löwdin_charge_e": -0.38, "Br–Cu": {"length_Å": 2.503, "range_Å": [2.36, 2.67], "ICOHP_eV": -1.2, "ICOBI": 0.18}}, {"atoms": "1 Br, bonded to 2 Cu", "height_over_those_Å": 1.3, "Bader_charge_e": -0.4, "Löwdin_charge_e": -0.39, "Br–Cu": {"length_Å": 2.41, "ICOHP_eV": -1.42, "ICOBI": 0.2}}, {"atoms": "1 Br, bonded to 1 Cu", "height_over_those_Å": 2.0, "Bader_charge_e": -0.51, "Löwdin_charge_e": -0.53, "Br–Cu": {"length_Å": 2.285, "ICOHP_eV": -2.38, "ICOBI": 0.39}}], "lowest_and_highest_added_atom_over_the_starting_top_Å": [1.31, 4.23], "mean_distance_to_the_nearest_like_added_atom_Å": {"Br": 3.39}, "the_surface's_atoms": [{"atoms": "9 Cu, bonded to 1 Br of the added atoms", "rise_Å": 0.0, "Bader_charge_e": [-0.03, 0.15], "change_of_Löwdin_charge_e": 0.16, "back_bonds_an_atom": {"before": 9.0, "kept": 8.7, "broken": 0.3, "new": {"Cu": 0.2}}, "kept_back_bonds": {"to": "Cu", "length_Å": [2.513, 2.513], "ICOHP_eV": [-0.85, -0.82], "ICOBI": [0.122, 0.114]}}, {"atoms": "2 Cu, bonded to 2 Br of the added atoms", "rise_Å": 0.01, "Bader_charge_e": [-0.03, 0.21], "change_of_Löwdin_charge_e": 0.24, "back_bonds_an_atom": {"before": 9.0, "kept": 8.0, "broken": 1.0}, "kept_back_bonds": {"to": "Cu", "length_Å": [2.512, 2.52], "ICOHP_eV": [-0.85, -0.82], "ICOBI": [0.121, 0.115]}}, {"atoms": "1 lifted Cu, bonded to 4 Br of the added atoms", "rise_Å": 2.23, "Bader_charge_e": [-0.03, 0.54], "change_of_Löwdin_charge_e": 0.48, "back_bonds_an_atom": {"before": 9.0, "kept": 1.0, "broken": 8.0, "new": {"Cu": 2.0}}, "kept_back_bonds": {"to": "Cu", "length_Å": [2.518, 2.586], "ICOHP_eV": [-0.91, -0.64], "ICOBI": [0.133, 0.106]}}], "broken_back_bonds_in_the_cell": 8}, "levels_eV": {"work_function_before_and_after": {"r²SCAN+rVV10": [4.95, 6.52], "RPBE": [4.66, 6.16], "rev-vdW-DF2": [5.06, 6.42]}, "its_change": {"r²SCAN+rVV10": 1.57, "RPBE": 1.5, "rev-vdW-DF2": 1.37}}, "other_structures": {"others_that_r²SCAN+rVV10_relaxed_to_within_0.01_to_0.2_eV_a_cell": 4, "some_with_other_sites_or_bonds (which needn't be the next lowest)": [{"r²SCAN+rVV10_energy_above_this_one_eV_a_cell": 0.31, "added_atoms": "3 Br bonded to 4 Cu; 1 Br bonded to 2 Cu; 1 Br bonded to 3 Cu; 1 Br bonded to 3 Cu, with at least one of those over 0.6 Å above it. Broken bonds of the surface's own: 14. New ones: 2."}, {"r²SCAN+rVV10_energy_above_this_one_eV_a_cell": 0.51, "added_atoms": "6 Br bonded to 3 Cu, in an fcc hollow. Broken bonds of the surface's own: 0."}]}, "structure": {"about": "Relaxed in r²SCAN+rVV10, in Cartesian Å, and without its 36 deepest atoms.", "cell": [[8.721, 0.0, 0.0], [-4.36, 7.553, 0.0], [0.0, 0.0, 28.0]], "added": ["Br 2.48 6.41 14.42", "Br -0.01 1.94 12.39", "Br 5.14 1.29 12.24", "Br -0.11 5.34 12.18", "Br -3.47 6.13 12.17", "Br 3.00 3.68 11.51"], "others": ["Cu 2.94 7.43 12.43", "Cu -0.75 3.77 10.27", "Cu 1.48 5.06 10.22", "Cu 3.63 6.27 10.22", "Cu 3.61 1.30 10.22", "Cu 1.47 7.55 10.22", "Cu 7.99 1.24 10.21", "Cu 1.42 2.46 10.19", "Cu 5.79 2.54 10.19", "Cu -2.90 7.52 10.17", "Cu -0.73 6.33 10.13", "Cu 5.82 4.99 10.12", "Cu 7.26 2.53 8.21", "Cu 2.91 7.53 8.19", "Cu 2.91 5.02 8.17", "Cu 2.91 0.02 8.17", "Cu 0.72 3.77 8.17", "Cu 2.90 2.51 8.16", "Cu 0.72 1.25 8.16", "Cu 5.08 3.76 8.16", "Cu 5.08 1.25 8.15", "Cu 0.74 6.28 8.15", "Cu -1.46 5.02 8.14", "Cu 5.08 6.28 8.13"]}, "run_times": ["r²SCAN+rVV10 relaxation of the starting surface in our DFT code, with other functionals' single points (60 atoms): 831 s on 16 vCPUs (AMD EPYC).", "r²SCAN+rVV10 relaxations of a gas in our DFT code, with other functionals' single points, 7 runs (1 to 3 atoms): 29 to 1,428 s each on 8 vCPUs (AMD EPYC, Intel Xeon).", "relaxations with the treatment undone, on the learned potential PET-MAD-S (1.6): 23 s on 32 vCPUs (AMD EPYC).", "r²SCAN+rVV10 relaxations of the surfaces that products leave behind, in our DFT code, with other functionals' single points, 2 runs (59 to 63 atoms): 465 to 3,156 s each on 32 vCPUs (AMD EPYC, Intel Xeon).", "basin hopping on the learned potentials PET-MAD-XS and PET-MAD-S (1.6), 2 runs (66 atoms): 949 to 1,324 s each on 16 vCPUs (AMD EPYC).", "random changes to structures, with no calculation: 7 s on 4 vCPUs (AMD EPYC).", "relaxations with a learned potential, and not DFT, 3 runs (66 atoms): 2 to 21 s each on one shared H100.", "r²SCAN+rVV10 relaxations of a coverage's candidates in our DFT code, with other functionals' single points, 2 runs (66 atoms): 2,730 to 3,168 s each on 32 vCPUs (AMD EPYC)."]}